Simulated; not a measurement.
{"formula": "CsHF3", "space_group": "P2_1/c", "property": "electric field gradients and quadrupole couplings", "method": {"name": "r²SCAN", "program": "dft", "known_error": "In our tests on 74 crystals, 83 quadrupole couplings of various elements lay typically 10% from the measured ones, and within 25% four times in five, though small ones can be far off."}, "notes": ["The gradients are for atoms at rest. Vzz is the tensor's principal value of largest size. A coupling is the size of eQVzz/h, for the isotope's tabulated quadrupole moment Q (Stone, IAEA, INDC(NDS)-0833, 2021). A site's number counts its element's sites in the structure's order.", "Our tests had no ²H.", "The remaining notes are on the crystal's structure and ground state.", "The gap of a halide in r²SCAN is typically 25 to 35% too narrow, by our tests."], "structure": {"cell": {"a": 5.436, "b": 7.286, "c": 10.335, "beta": 111.4}, "sites": [["Cs", "4e", 0.2214, 0.2296, 0.1418], ["H", "4e", 0.195, 0.7218, 0.1483], ["F", "4e", 0.0955, 0.6254, 0.1884], ["F", "4e", 0.3084, 0.6679, 0.5994], ["F", "4e", 0.4509, 0.5855, 0.0243]], "relaxed_in": "r²SCAN", "starting_structure": "a calculated one from the Alexandria database"}, "values": {"sites": {"Cs": {"Vzz_1e21_V_per_m2": -2.3, "asymmetry": 0.47, "Vzz_axis": "at 85° to its shortest bond (to F)", "isotope": "133Cs", "quadrupole_coupling_size_MHz": 0.191, "highest_NQR_line_MHz": 0.04}, "H": {"Vzz_1e21_V_per_m2": 1.08, "asymmetry": 0.07, "isotope": "2H", "quadrupole_coupling_size_MHz": 0.074, "highest_NQR_line_MHz": 0.057}, "F1": {"Vzz_1e21_V_per_m2": 13.3, "asymmetry": 0.03}, "F2": {"Vzz_1e21_V_per_m2": -6.51, "asymmetry": 0.58}, "F3": {"Vzz_1e21_V_per_m2": 54.7, "asymmetry": 0.01}}}, "ground_state": {"method": "r²SCAN", "program": "dft", "energy_above_hull_meV_per_atom": 20, "magnetic_order": "none"}, "run_times": {"this_property": ["r²SCAN single point with electric field gradients (20 atoms, 108 k-points): 10 s on 16 vCPUs (Intel Xeon)."]}}